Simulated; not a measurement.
{"formula": "CsBePuSe3", "space_group": "P2_1/m", "property": "relaxed structure and formation energy", "method": {"name": "r²SCAN+rVV10", "program": "dft", "known_error": "On compounds of Pa to Cm in our tests, with or without rVV10, it missed over 50 measured formation enthalpies by 0.07 to 0.08 eV per atom and 147 volumes by 2.2% on average."}, "notes": ["A learned potential took the relaxation's first steps, and DFT finished it. No distortion of lower symmetry was looked for, except any that an order of spins or orbitals brings, so the crystal may be unstable against one.", "The values with spin–orbit coupling rest on a further run, with no atom moved and the spins started along c. All the others leave it out. With Pa to Cm we haven't tested the coupling's effect on the formation energy against measurement, and it can differ much between functionals and between programs.", "The hull is built from a list of measured and predicted phases of these elements, in the same method. Most of those were relaxed by a learned potential and then loosely by DFT, which in a few left the potential's cell as it was.", "In our tests the cohesive energies of Th to Cm missed by up to 1 eV per atom.", "The density takes Pu's mass number as 244.", "A label such as Se1 counts that element's sites, in the structure's order.", "The formation energy is relative to bcc Cs, hcp Be, distorted δ-Pu (not its usual form, antiferromagnetic in r²SCAN+rVV10, unlike the real metal) and trigonal Se.", "Our list of phases has no other structure of this formula, so none was compared.", "A partly filled 5f shell has several states in r²SCAN, and a calculation can end in one that is up to 0.1 eV per atom above the lowest, with another gap and another ranking of the magnetic orders.", "The moments on plutonium are the spins alone, without the orbital moment, which opposes the spin and is usually as large or larger. The real moments on plutonium, and their order, may be quite different, or they may vanish. With five 5f electrons plutonium's real moment is about 1 μB at most, and with six it is zero, so a larger spin here doesn't mean a larger real moment.", "Plutonium has no stable isotope, so this crystal is radioactive.", "r²SCAN+rVV10 can choose the wrong magnetic order, or give one to a crystal that really has none."], "caution": "Some of these results are doubtful; see the notes after them.", "structure": {"cell": {"a": 9.922, "b": 4.078, "c": 9.732, "beta": 110.13}, "sites": [["Cs", "2e", 0.2072, 0.25, 0.2422], ["Be", "2e", 0.0738, 0.25, 0.6088], ["Pu", "2e", 0.6701, 0.25, 0.1488], ["Se", "2e", 0.1177, 0.25, 0.8447], ["Se", "2e", 0.5291, 0.25, 0.8342], ["Se", "2e", 0.8415, 0.25, 0.4669]], "relaxed_in": "r²SCAN+rVV10", "before_relaxation": {"source": "a calculated one from the Alexandria database", "space_group": "P2_1/m", "cell": {"a": 9.967, "b": 4.103, "c": 9.969, "beta": 111.48}, "sites": [["Cs", "2e", 0.2108, 0.25, 0.2413], ["Be", "2e", 0.0773, 0.25, 0.6062], ["Pu", "2e", 0.6706, 0.25, 0.1497], ["Se", "2e", 0.1199, 0.25, 0.8399], ["Se", "2e", 0.527, 0.25, 0.8412], ["Se", "2e", 0.8395, 0.25, 0.4668]]}}, "values": {"formation_energy_eV_per_atom": -1.484, "energy_above_hull_meV_per_atom": 52, "cohesive_energy_eV_per_atom": 4.23, "band_gap_eV": 0.69, "gap_is_direct": false, "least_direct_gap_eV": 0.77, "density_g_per_cm3": 5.6, "volume_Å3_per_atom": 30.81, "magnetic_order": "ferromagnetic", "kind_of_order_is_decided_in_this_method": false, "net_moment_μB_per_formula_unit": 5.0, "formation_energy_with_spin_orbit_eV_per_atom": -1.469, "band_gap_with_spin_orbit_eV": 0.65, "dimensions_of_bonding": 3, "is_polar": false, "nearest_neighbours_Å": {"Be–Se": 2.18, "Pu–Se": 2.88, "Cs–Se": 3.59}, "neighbours": {"Cs": "7 Se (2 at 3.59, 2 at 3.65 and 3 at 3.66 Å)", "Be": "4 Se (1 at 2.18, 1 at 2.24 and 2 at 2.42 Å) [BeSe₄ tetrahedron, uneven bonds, angles 102 to 116°]", "Pu": "6 Se at 2.88 to 2.98 Å [PuSe₆ octahedron, angles 80 to 96°]", "Se1": "1 Be at 2.18 Å, 2 Pu at 2.92 Å and 3 Cs at 3.66 Å", "Se2": "3 Pu (2 at 2.88 and 1 at 2.90 Å) and 2 Cs at 3.59 Å", "Se3": "3 Be (1 at 2.24 and 2 at 2.42 Å), 1 Pu at 2.98 Å and 2 Cs at 3.65 Å"}, "shortest_distances_of_other_pairs_Å": {"Be–Be": 2.94, "Be–Pu": 3.47}, "lowest_mixture_of_other_formulas": [{"formula": "CsPuSe2", "space_group": "P6_3/mmc", "share_of_atoms": 0.667, "formation_energy_eV_per_atom": -1.832, "structure_is_from": "Alexandria"}, {"formula": "BeSe", "space_group": "F-43m", "share_of_atoms": 0.333, "formation_energy_eV_per_atom": -0.943, "structure_is_from": "the Materials Project"}], "energy_above_that_mixture_meV_per_atom": 52}, "notes_on_the_results": {"notes": ["Another state ties with parallel spins, which are shown by convention.", "Through its 4 Se, Be shares edges with 2 Be and 2 Pu, and corners with 2 Be (Be–Se–Be 115°) and 1 Pu. Through its 6 Se, Pu shares edges with 2 Be and 4 Pu, and a corner with 1 Be. That count leaves out Cs.", "The magnetic order is undecided, since the lowest states are too close to rank with confidence.", "The band gap is indirect, from the zone-boundary point k = (0, 0, 0.5) to a point near k = (0.02, 0.39, −0.5). Both edges of the gap belong to the majority spin. The least direct gap within one spin lies at a point near k = (0.03, 0.44, −0.5). r²SCAN puts the filled 5f levels of plutonium too high and the empty ones too low, so the real gap may be much wider than r²SCAN's. Here k is in the reciprocal axes of the conventional cell."]}, "run_times": {"relaxation_and_ground_state": ["The learned potential PET-OMat, first guess at the structure, which DFT may not use (12 atoms): 7 s on 4 vCPUs (AMD EPYC).", "r²SCAN+rVV10 single point (12 atoms, 24 k-points, spin-polarised): 2.9 min on 4 vCPUs (Intel Xeon).", "r²SCAN+rVV10 single point, 19 runs (spin-polarised): from 17 s (12 atoms, 63 k-points, light settings) to 4.6 min (24 atoms, 30 k-points, light settings) on 16 vCPUs, summing to 28 min.", "r²SCAN+rVV10 relaxation (12 atoms, 63 k-points, spin-polarised, 7 steps): 3.3 min on 16 vCPUs (Intel Xeon).", "r²SCAN+rVV10 single point with band energies, 3 runs (12 atoms, spin-polarised): from 49 s (120 k-points, bands at 134 k-points) to 82 s (120 k-points, bands at 64 k-points) on 16 vCPUs, summing to 3.0 min.", "r²SCAN+rVV10+SOC single point with band energies (12 atoms, 36 k-points, bands at 17 k-points): 4.0 min on 16 vCPUs (Intel Xeon).", "Together these used 10 vCPU-hours."]}}